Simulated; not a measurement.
{"material": "Ce(001) on Ti-ended Ti₃AlC₂(0001) (312 MAX structure)", "family": "metal films on conducting carbides and nitrides", "design": {"metal": "Ce(001)", "substrate": "Ti3AlC2(0001):Ti"}, "method": "The DFT code. r²SCAN+rVV10 with PAW at 450 eV, with spin where the film is Fe, Co, Ni or Cr. A film of four planes (six for Ga, Sb and Bi) is strained to share a cell with the ceramic's slab, usually of up to 140 atoms. PET-MAD picks the best of 16 placings, and DFT relaxes the ceramic's upper half and the film's two nearest planes, with the rest of the film rigid. Each material's crystal and surface energy were calculated once beforehand, and aren't among a design's timed runs.", "check_against_measurements": {"summary": "The work of adhesion was compared with published wetting, mostly read at second hand (Samsonov 1980, Xiao 1996, Nicholas 1998, Frage 2002, and others). Nearly all is of liquid drops, whose works were divided by 0.78, the median ratio of the liquids' measured tensions to the calculated surface energies. Only six pairs on these crystals were scored, too few for a verdict. Changes between Ag, Cu, Co and Ni on TiN were 0.89 J/m² off, against 1.68 for predicting none. The one change of substrate was 2.7 J/m² off, against a single doubtful angle for Co on ZrN, so the least change is supported only for a change of metal. On TiN and TiC, Ag, Cu, Co and Sn came out 0.5 to 1.2 J/m² too high. Pairs that reacted in the laboratory or were disputed were left out, though some are allowed here, such as Co on TiC. The angle was not scored, and the height is unchecked. Those six are all on the rock salt structure. Two that were found later, Cu on Mo₂C and Ag on Ti₂SnC, were missed by 0.1 and 0.2 J/m². The second was calculated to wet fully, so its value is just twice silver's surface energy. The other structures are unchecked, as are films of Sb, Bi and compounds.", "properties": {"work of adhesion": {"bar": "missed, with an error in a change of 1.30 J/m² where at most 0.45 was allowed, on 4 independent changes where 8 were needed", "least_change_taken_as_resolved": "1.5 J/m²"}}}, "no_result": "A structure did not settle.", "run_times": ["search of a film's placings with PET-MAD (212 atoms): 181 s on 16 vCPUs (AMD EPYC).", "r²SCAN+rVV10 relaxation of a slab, 3 runs (212 atoms): 5,349 to 6,532 s each on 60 vCPUs (AMD EPYC).", "r²SCAN+rVV10 relaxation of a slab, 2 runs (168 atoms): 109 to 722 s each on 16 vCPUs (Intel Xeon).", "r²SCAN+rVV10 relaxation of a slab, 11 runs (44 atoms): 4,834 to 6,420 s each on 16 vCPUs (AMD EPYC, Intel Xeon)."]}